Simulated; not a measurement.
{"material": "amorphous SiO₂/largely crystalline HfO₂ with an oxide layer of 75% Mo and 25% Ti", "family": "dipole layers between amorphous silica and largely crystalline hafnia", "design": {"dopant": "Mo", "codopant": "Ti", "share": 25}, "added_cations_1e14_per_cm2": {"Mo": 5.44, "Ti": 1.81}, "method": "Learned potentials made this structure. NEP89 quenched the two films, and PET-MAD relaxed them, and then, with every mass set to 25 u, melted the middle of the stack at 5000 K, held it at 3200 K for 4.5 ps, cooled it to 1400 K in 9 ps and then to 100 K, and relaxed it. r²SCAN at 500 eV (PAW, Γ point, dipole correction) then relaxed it for up to 12 steps, towards 0.12 eV/Å. Atoms tagged 0 stayed where the potentials put them, and those tagged 2 moved as one body. The undoped stacks' and crystalline oxides' values were calculated beforehand in the DFT code, with the same PAW files. A threshold shift is the vacuum step of a blank, which is the same stack with a layer of HfO₂, less this stack's.", "check_against_measurements": "This method missed its check: for six elements, differences between mean shifts were 0.32 V off, where 0.25 was allowed and predicting no change gives 0.44. That supports a large change's direction, and not its size. The other quantities are unchecked. No measured shift was compared for Mo. Measured with Ti alone, in other stacks: about +0.25 V for 1 nm of its oxide (Maeng et al., Applied Physics Letters 96, 082905, 2010).", "limits": "There is no silicon channel, gate metal or fixed charge, and the layer was put at the interface by hand. The potentials have no explicit long-range electrostatics. PET-MAD's energies favour large dipoles more than r²SCAN's do, so it probably exaggerates differences between layers. The slab's free faces can set its gap. The melt's height is fixed by an assumed volume for each oxide, which the added thickness mostly repeats.", "note": "This is one small glass. Its step scatters from glass to glass by 0.6 to 1.2 V, depending on the layer, so only the mean of many is a prediction. A state's shares are as the DFT code divides it among the atoms, and another division would give other shares.", "zero_of_the_shifts": "The blank only adds HfO₂ to HfO₂, which should shift nothing, yet its vacuum step lies 0.26 ± 0.05 V from that of the stack with no layer, for an unknown cause. So the zero of these shifts is unsure by about that much, and those from the blank were mostly more negative than the measured ones.", "threshold_shift_of_all_cells_V": {"mean": -0.298, "standard_error": 0.073, "cells": 119, "mean_from_the_stack_with_no_layer": -0.015}, "left_out_of_the_mean_because": "the gap was under 0.2 eV", "r2SCAN": {"vacuum_step_hafnia_less_silica_eV": -1.242, "slab_gap_eV": 0.153, "highest_filled_state_shares": {"O": 0.31, "Si": 0.01, "Hf": 0.03, "Mo": 0.55, "Ti": 0.11}, "lowest_empty_state_shares": {"O": 0.31, "Si": 0.0, "Hf": 0.03, "Mo": 0.56, "Ti": 0.09}, "threshold_shift_V": -0.438, "largest_force_left_eV_per_angstrom": 0.105, "dopants": {"Mo": {"effective_coordination_number": 3.86, "oxygen_bond_angstrom": 1.792, "share_of_its_oxygens_on_Si": 0.19, "share_of_its_oxygens_on_Hf": 0.46}, "Ti": {"effective_coordination_number": 4.3, "oxygen_bond_angstrom": 1.851, "share_of_its_oxygens_on_Si": 0.67, "share_of_its_oxygens_on_Hf": 0.22}}, "Si_O_Si_bridges": 41, "oxygens_on_one_Si": 14, "O_O_bonds": 1}, "structure_from_the_learned_potentials": {"cell_angstrom": [10.5, 10.5, 31.0], "elements": "O O Si O O Si O Si Si O O O Si O O O O O O O O O O Si O O O O O Si Si O Si Si O O O O Si O O O O Si Si O Si Si Si O O Si Si O Si O O O Si O O O Si O Si O O Si O O O Si O O Hf O O O Hf O Hf O O O O O O Hf O O Hf O O O O O Hf O Hf O Hf O Hf O Hf Hf O Hf Hf Hf O Hf O O Hf O O Hf O Hf O Hf O O O O O O O O Hf Hf O Hf O O O O Hf O Hf O O O O O Mo O O O Ti O Mo O Mo O O Mo O O O O Mo O O O Mo O O O O O O Ti", "tags": "101110010000011110111100011001100101111000100010100000101101001000011010121221211211122112111121122211222212222121212122112212211112111222211212111111111111111111111111111111", "positions_angstrom": [[7.042, 5.129, 12.648], [4.267, 9.809, 9.064], [1.218, 0.998, 11.858], [0.461, 10.231, 12.525], [10.48, 1.918, 11.4], [1.011, 0.326, 7.017], [6.202, 9.382, 7.143], [9.541, 9.595, 13.001], [4.406, 6.244, 7.485], [1.91, 1.123, 5.915], [3.037, 5.492, 7.876], [6.726, 3.792, 5.456], [10.164, 8.204, 6.904], [1.224, 6.449, 9.979], [0.715, 7.411, 12.215], [1.965, 6.796, 14.306], [9.005, 4.082, 11.161], [7.624, 4.59, 7.874], [2.495, 8.599, 10.512], [6.476, 7.87, 14.38], [2.052, 1.811, 12.996], [2.278, 0.607, 10.692], [8.337, 10.475, 8.134], [10.288, 6.881, 9.445], [7.386, 8.302, 9.182], [0.38, 3.383, 9.292], [6.583, 7.55, 11.533], [5.408, 3.419, 7.737], [9.9, 5.67, 8.439], [1.936, 7.237, 11.157], [5.807, 8.486, 15.72], [10.489, 1.35, 7.722], [3.357, 1.663, 6.442], [3.035, 5.862, 13.481], [8.288, 2.269, 6.802], [2.679, 4.29, 13.763], [4.607, 2.636, 13.067], [2.869, 6.794, 19.089], [7.903, 8.071, 10.721], [9.252, 4.658, 5.952], [2.946, 2.609, 7.723], [0.332, 9.541, 6.291], [3.0, 6.277, 11.901], [2.288, 4.052, 8.051], [7.985, 3.82, 6.484], [8.599, 2.178, 9.438], [9.77, 2.899, 10.356], [4.647, 9.438, 7.523], [2.722, 9.951, 9.616], [0.233, 6.815, 6.269], [1.908, 10.267, 8.241], [6.268, 4.406, 8.727], [8.918, 1.454, 8.04], [4.84, 5.424, 6.12], [3.106, 2.741, 13.744], [10.433, 8.205, 8.518], [1.718, 3.858, 9.632], [6.467, 4.001, 10.274], [7.622, 9.087, 7.797], [9.106, 6.991, 10.548], [4.16, 0.255, 6.67], [5.475, 5.844, 8.694], [0.441, 7.137, 13.782], [4.175, 7.852, 7.276], [10.364, 5.351, 6.907], [8.543, 8.26, 6.744], [1.026, 4.237, 7.05], [7.448, 4.02, 11.562], [10.065, 5.861, 14.37], [4.233, 2.712, 5.526], [8.642, 0.101, 13.946], [5.255, 3.833, 6.141], [5.958, 2.479, 19.94], [6.719, 0.764, 25.484], [7.986, 2.604, 21.203], [6.722, 4.263, 25.494], [1.468, 0.762, 25.485], [5.33, 0.333, 21.641], [2.763, 9.504, 25.116], [8.141, 7.819, 21.553], [6.89, 5.992, 21.395], [9.489, 2.512, 23.725], [3.27, 9.62, 20.149], [8.033, 0.556, 21.185], [1.841, 10.328, 15.458], [9.16, 7.764, 25.537], [6.767, 6.01, 23.532], [4.54, 4.029, 20.231], [5.522, 4.393, 21.905], [6.764, 9.514, 23.527], [1.552, 6.017, 21.519], [1.288, 8.658, 17.43], [2.854, 7.615, 21.648], [9.619, 9.954, 16.396], [6.768, 2.52, 23.53], [1.506, 5.594, 16.924], [10.007, 2.658, 18.492], [1.516, 6.008, 23.532], [2.766, 2.508, 25.118], [6.72, 7.765, 25.486], [6.93, 9.488, 21.472], [8.171, 4.514, 21.557], [8.015, 9.51, 25.111], [4.236, 9.506, 23.725], [0.102, 0.762, 24.011], [8.016, 2.51, 25.115], [2.791, 4.56, 21.006], [8.016, 6.011, 25.117], [2.764, 6.006, 25.12], [0.101, 7.761, 24.011], [3.909, 7.758, 25.542], [1.643, 9.382, 21.419], [3.914, 4.256, 25.544], [9.938, 2.388, 20.522], [5.35, 7.758, 24.014], [0.474, 6.105, 19.75], [4.238, 6.008, 23.732], [4.297, 7.719, 20.243], [1.467, 7.758, 25.487], [0.105, 4.261, 24.015], [3.295, 2.172, 20.4], [4.487, 0.708, 19.892], [9.16, 0.758, 25.536], [9.487, 9.512, 23.719], [5.337, 5.945, 19.895], [3.908, 0.753, 25.538], [1.518, 2.518, 23.531], [7.794, 4.325, 15.117], [0.442, 4.328, 21.974], [7.897, 6.442, 19.48], [7.122, 7.688, 18.133], [5.355, 4.26, 24.019], [1.142, 3.623, 19.086], [1.375, 2.7, 21.251], [3.246, 0.537, 17.714], [4.24, 2.51, 23.731], [1.514, 9.509, 23.528], [9.164, 4.259, 25.538], [5.35, 0.758, 24.012], [5.544, 7.734, 21.887], [9.578, 7.504, 20.167], [1.471, 4.26, 25.493], [3.586, 4.34, 18.337], [9.488, 6.011, 23.728], [3.426, 2.056, 15.215], [8.095, 3.094, 19.115], [2.061, 5.262, 18.474], [8.607, 9.205, 11.708], [8.906, 8.647, 18.515], [4.566, 9.542, 15.467], [8.123, 0.199, 15.709], [0.306, 7.745, 21.88], [0.039, 9.632, 17.964], [6.049, 8.808, 19.563], [9.048, 5.2, 15.806], [1.047, 0.755, 21.785], [7.061, 9.335, 16.416], [6.1, 1.575, 13.265], [6.498, 1.27, 14.967], [5.735, 0.107, 12.548], [5.752, 0.75, 18.166], [8.271, 1.599, 17.079], [6.751, 2.234, 18.045], [0.306, 9.216, 19.87], [8.308, 6.523, 16.714], [5.523, 7.446, 16.914], [3.333, 0.356, 16.003], [5.929, 3.394, 17.161], [9.963, 8.402, 14.07], [4.578, 6.13, 13.816], [0.442, 0.895, 18.193], [9.81, 4.014, 16.928], [7.304, 2.519, 12.271], [6.144, 6.664, 13.047]]}, "structure_after_r2SCAN": {"cell_angstrom": [10.5, 10.5, 31.0], "elements": "O O Si O O Si O Si Si O O O Si O O O O O O O O O O Si O O O O O Si Si O Si Si O O O O Si O O O O Si Si O Si Si Si O O Si Si O Si O O O Si O O O Si O Si O O Si O O O Si O O Hf O O O Hf O Hf O O O O O O Hf O O Hf O O O O O Hf O Hf O Hf O Hf O Hf Hf O Hf Hf Hf O Hf O O Hf O O Hf O Hf O Hf O O O O O O O O Hf Hf O Hf O O O O Hf O Hf O O O O O Mo O O O Ti O Mo O Mo O O Mo O O O O Mo O O O Mo O O O O O O Ti", "tags": "101110010000011110111100011001100101111000100010100000101101001000011010121221211211122112111121122211222212222121212122112212211112111222211212111111111111111111111111111111", "positions_angstrom": [[7.084, 5.156, 12.614], [4.267, 9.809, 9.064], [1.305, 1.086, 11.87], [0.539, 10.321, 12.521], [10.561, 2.021, 11.43], [1.011, 0.326, 7.017], [6.202, 9.382, 7.143], [9.597, 9.684, 12.944], [4.406, 6.244, 7.485], [1.91, 1.123, 5.915], [3.037, 5.492, 7.876], [6.726, 3.792, 5.456], [10.164, 8.204, 6.904], [1.249, 6.455, 9.922], [0.781, 7.465, 12.13], [2.035, 6.816, 14.203], [9.029, 4.152, 11.079], [7.624, 4.59, 7.874], [2.526, 8.606, 10.47], [6.748, 7.834, 14.411], [2.218, 1.892, 12.943], [2.31, 0.642, 10.665], [8.337, 10.475, 8.134], [10.288, 6.881, 9.445], [7.386, 8.302, 9.182], [0.394, 3.339, 9.256], [6.661, 7.635, 11.558], [5.408, 3.419, 7.737], [9.9, 5.67, 8.439], [1.993, 7.229, 11.093], [6.071, 8.513, 15.728], [10.489, 1.35, 7.722], [3.357, 1.663, 6.442], [3.146, 5.904, 13.417], [8.288, 2.269, 6.802], [2.969, 4.308, 13.696], [4.84, 2.495, 13.014], [3.143, 6.784, 19.137], [7.959, 8.122, 10.713], [9.252, 4.658, 5.952], [2.946, 2.609, 7.723], [0.332, 9.541, 6.291], [3.052, 6.254, 11.816], [2.288, 4.052, 8.051], [7.985, 3.82, 6.484], [8.599, 2.178, 9.438], [9.779, 2.917, 10.358], [4.647, 9.438, 7.523], [2.73, 9.971, 9.615], [0.233, 6.815, 6.269], [1.908, 10.267, 8.241], [6.268, 4.406, 8.727], [8.918, 1.454, 8.04], [4.84, 5.424, 6.12], [3.373, 2.739, 13.68], [10.433, 8.205, 8.518], [1.706, 3.872, 9.625], [6.474, 4.005, 10.266], [7.622, 9.087, 7.797], [9.118, 6.993, 10.546], [4.16, 0.255, 6.67], [5.475, 5.844, 8.694], [0.516, 7.196, 13.693], [4.175, 7.852, 7.276], [10.364, 5.351, 6.907], [8.543, 8.26, 6.744], [1.026, 4.237, 7.05], [7.481, 4.017, 11.55], [10.16, 5.897, 14.227], [4.233, 2.712, 5.526], [8.638, 0.189, 13.805], [5.255, 3.833, 6.141], [6.29, 2.543, 19.884], [7.086, 0.815, 25.373], [8.336, 2.659, 21.027], [7.089, 4.315, 25.383], [1.835, 0.813, 25.374], [5.69, 0.385, 21.557], [3.13, 9.556, 25.005], [8.501, 7.884, 21.456], [7.252, 6.047, 21.277], [9.856, 2.563, 23.614], [3.629, 9.665, 20.06], [8.388, 0.618, 21.137], [2.16, 10.277, 15.271], [9.527, 7.815, 25.426], [7.134, 6.062, 23.422], [4.88, 4.081, 20.125], [5.838, 4.482, 21.802], [7.131, 9.565, 23.416], [1.912, 6.079, 21.384], [1.507, 8.568, 17.216], [3.209, 7.681, 21.598], [9.893, 10.039, 16.196], [7.135, 2.572, 23.42], [1.855, 5.637, 16.83], [10.279, 2.668, 18.314], [1.883, 6.059, 23.422], [3.133, 2.559, 25.007], [7.087, 7.816, 25.375], [7.287, 9.544, 21.358], [8.494, 4.546, 21.503], [8.382, 9.562, 25.0], [4.603, 9.558, 23.614], [0.469, 0.813, 23.9], [8.383, 2.561, 25.004], [3.119, 4.577, 20.901], [8.383, 6.062, 25.007], [3.131, 6.057, 25.009], [0.468, 7.812, 23.901], [4.276, 7.809, 25.432], [1.978, 9.445, 21.272], [4.281, 4.308, 25.434], [10.276, 2.433, 20.383], [5.717, 7.81, 23.904], [0.768, 6.12, 19.654], [4.605, 6.06, 23.621], [4.62, 7.769, 20.169], [1.834, 7.809, 25.377], [0.472, 4.312, 23.904], [3.631, 2.228, 20.24], [4.855, 0.758, 19.788], [9.527, 0.81, 25.425], [9.854, 9.563, 23.608], [5.689, 6.008, 19.781], [4.275, 0.804, 25.427], [1.885, 2.569, 23.42], [7.986, 4.285, 15.034], [0.802, 4.383, 21.862], [8.247, 6.485, 19.41], [7.412, 7.729, 18.071], [5.722, 4.312, 23.908], [1.454, 3.648, 18.934], [1.698, 2.756, 21.082], [3.434, 0.471, 17.596], [4.608, 2.562, 23.62], [1.881, 9.56, 23.418], [9.531, 4.31, 25.427], [5.717, 0.81, 23.902], [5.896, 7.774, 21.792], [9.933, 7.572, 20.046], [1.838, 4.312, 25.382], [3.919, 4.41, 18.245], [9.855, 6.062, 23.618], [3.592, 2.108, 15.19], [8.421, 3.182, 19.003], [2.368, 5.268, 18.385], [8.732, 9.278, 11.596], [9.198, 8.686, 18.418], [4.858, 9.558, 15.39], [8.348, 0.273, 15.716], [0.654, 7.784, 21.773], [0.332, 9.624, 17.771], [6.374, 8.882, 19.502], [9.23, 5.198, 15.691], [1.402, 0.814, 21.673], [7.33, 9.318, 16.434], [6.385, 1.424, 13.274], [6.694, 1.323, 15.034], [5.96, -0.058, 12.612], [5.982, 0.838, 18.079], [8.569, 1.662, 16.996], [7.014, 2.377, 17.931], [0.68, 9.242, 19.747], [8.515, 6.494, 16.646], [5.753, 7.481, 16.924], [3.598, 0.366, 15.896], [6.222, 3.584, 17.086], [10.015, 8.447, 13.965], [4.648, 6.344, 13.768], [0.681, 0.95, 18.031], [10.123, 4.063, 16.75], [7.458, 2.532, 12.227], [6.27, 6.724, 13.063]]}, "run_times": ["melt and quench of 2 cells with the learned potential PET-MAD, 64 runs (174 atoms): 2,381 to 6,620 s each on 4 vCPUs (AMD EPYC, Intel Xeon).", "r²SCAN relaxation, 127 runs (174 atoms): 99 to 1,526 s each on 16 vCPUs (AMD EPYC, Intel Xeon).", "HSE06 single point, 4 runs (174 atoms): 614 to 946 s each on 16 vCPUs (AMD EPYC, Intel Xeon)."]}